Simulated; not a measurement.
{"formula": "Sr2Rh4BiAs3", "space_group": "P-4m2", "property": "electric field gradients and quadrupole couplings", "method": {"name": "r²SCAN", "program": "dft", "known_error": "In our tests on 74 crystals, none a known magnet or with a U, 83 quadrupole couplings lay typically 10% from the measured ones, but small ones can be far off, and in four salts with nearly degenerate d orbitals Fe's Mössbauer splittings were mostly 1.6 to 3 times too large."}, "notes": ["The gradients are for atoms at rest. Vzz is the tensor's principal value of largest size. A coupling is the size of eQVzz/h, for the isotope's tabulated quadrupole moment Q (Stone, IAEA, INDC(NDS)-0833, 2021, and for Bi arXiv:2503.19488). A site's number counts its element's sites in the structure's order. The gradients are calculated with harder PAW data than usual, which can change the gradients at elements other than Bi by about a tenth.", "Spin–orbit coupling is left out, which can move the gradients at and beside Bi. In our tests it moved some heavy elements' by next to nothing, and Bi's in Bi₂Se₃ by over half.", "The gradients are those of the magnetic state, whose order, uneven filling of the orbitals or slight distortion can give a site a gradient or an asymmetry that the structure's symmetry forbids. Where it makes a site's atoms differ, the largest is given. An NQR line leaves out the hyperfine field of that order, which would split it."], "caution": "Some of these results are doubtful; see the notes after them.", "values": {"sites": {"Sr": {"Vzz_1e21_V_per_m2": 2.15, "asymmetry": 0.27, "isotope": "87Sr", "quadrupole_coupling_size_MHz": 15.9, "highest_NQR_line_MHz": 2.63}, "Rh1": {"Vzz_1e21_V_per_m2": -1.09, "asymmetry": 0.0}, "Rh2": {"Vzz_1e21_V_per_m2": -0.53, "asymmetry": 0.0}, "Rh3": {"Vzz_1e21_V_per_m2": -4.04, "asymmetry": 0.8}, "Bi": {"Vzz_1e21_V_per_m2": -54.7, "asymmetry": 0.0, "Vzz_axis": "along c", "isotope": "209Bi", "quadrupole_coupling_size_MHz": 559, "highest_NQR_line_MHz": 93.1}, "As1": {"Vzz_1e21_V_per_m2": -8.77, "asymmetry": 0.0, "isotope": "75As", "quadrupole_coupling_size_MHz": 66.0, "highest_NQR_line_MHz": 33.0}, "As2": {"Vzz_1e21_V_per_m2": -4.7, "asymmetry": 0.01, "isotope": "75As", "quadrupole_coupling_size_MHz": 35.3, "highest_NQR_line_MHz": 17.7}}}, "structure": {"cell": {"a": 4.386, "c": 10.396}, "sites": [["Sr", "2g", 0, 0.5, 0.2422], ["Rh", "1a", 0, 0, 0], ["Rh", "1b", 0.5, 0.5, 0], ["Rh", "2g", 0, 0.5, 0.6434], ["Bi", "1c", 0.5, 0.5, 0.5], ["As", "1d", 0, 0, 0.5], ["As", "2g", 0, 0.5, 0.8779]], "relaxed_in": "r²SCAN", "starting_structure": "a calculated one from the Alexandria database"}, "ground_state": {"method": "r²SCAN", "program": "dft", "energy_above_hull_meV_per_atom": 110, "magnetic_order": "ferromagnetic", "kind_of_order_is_decided_in_this_method": false}, "notes_on_the_results": {"notes": ["By Löwdin's projections, Bi's p orbital along the axis of Vzz holds 1.19 electrons, and the two across it 0.94 each on average. These counts move charge from anions to cations, so they compare only between sites with like neighbours, and to about 0.03 electron. In our tests such counts followed large changes of a gradient, but not always those of about 10%.", "At Sr, Rh1, Rh2, Rh3, As1 and As2, a coarser mesh of k-points may change the gradient by up to a quarter, or by 0.04 × 10²¹ V/m² where it is small.", "Where the asymmetry is near 1, Vzz's sign and axis say little.", "The remaining notes are on the crystal's structure and ground state.", "The magnetic order is undecided, since the lowest states are too close to rank with confidence. DFT often gives a metal weak moments that the real one lacks, so this one's may not be real."]}, "run_times": {"this_property": ["r²SCAN single point with electric field gradients, 2 runs (10 atoms, spin-polarised, 800 eV cutoff): 2.9 min (968 k-points) and 5.2 min (1,960 k-points) on 16 vCPUs (Intel Xeon).", "r²SCAN single point (10 atoms, 512 k-points, spin-polarised): 87 s on 16 vCPUs (Intel Xeon).", "Together these used 2.5 vCPU-hours."]}}